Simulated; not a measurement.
{"formula": "Rb2GaBS4", "space_group": "Fddd", "property": "electric field gradients and quadrupole couplings", "method": {"name": "r²SCAN+rVV10", "program": "dft", "known_error": "In our tests on 74 crystals, 83 quadrupole couplings of various elements lay typically 10% from the measured ones, and within 25% four times in five, though small ones can be far off."}, "notes": ["The gradients are for atoms at rest. Vzz is the tensor's principal value of largest size. A coupling is the size of eQVzz/h, for the isotope's tabulated quadrupole moment Q (Stone, IAEA, INDC(NDS)-0833, 2021).", "The remaining notes are on the crystal's structure and ground state.", "The gap in r²SCAN+rVV10 is typically 20 to 30% too narrow, by our tests."], "caution": "Some of these results are doubtful; see the notes after them.", "structure": {"origin_choice": 2, "cell": {"a": 5.617, "b": 12.898, "c": 22.729}, "sites": [["Rb", "16g", 0.125, 0.125, 0.445], ["Ga", "8a", 0.125, 0.125, 0.125], ["B", "8b", 0.125, 0.125, 0.625], ["S", "32h", 0.0856, 0.2898, 0.9243]], "relaxed_in": "r²SCAN+rVV10", "starting_structure": "a calculated one from the Alexandria database"}, "values": {"sites": {"Rb": {"Vzz_1e21_V_per_m2": -3.14, "asymmetry": 0.88, "isotope": "87Rb", "quadrupole_coupling_size_MHz": 10.1, "highest_NQR_line_MHz": 5.69}, "Ga": {"Vzz_1e21_V_per_m2": -3.15, "asymmetry": 0.12, "Vzz_axis": "along a", "isotope": "69Ga", "quadrupole_coupling_size_MHz": 13.0, "highest_NQR_line_MHz": 6.52}, "B": {"Vzz_1e21_V_per_m2": -0.02, "asymmetry": 1.0, "isotope": "11B", "quadrupole_coupling_size_MHz": 0.02, "highest_NQR_line_MHz": 0.012}, "S": {"Vzz_1e21_V_per_m2": -11.1, "asymmetry": 0.72, "isotope": "33S", "quadrupole_coupling_size_MHz": 18.5, "highest_NQR_line_MHz": 10.1}}}, "ground_state": {"method": "r²SCAN+rVV10", "program": "dft", "energy_above_hull_meV_per_atom": 63, "magnetic_order": "none"}, "notes_on_the_results": {"notes": ["By Löwdin's projections, Ga's p orbital along the axis of Vzz holds 0.53 electrons, and the two across it 0.60 each on average. These counts move charge from anions to cations, so they compare only between sites with like neighbours, and to about 0.03 electron. In our tests an imbalance of under 0.2 electron followed the gradient poorly.", "Where the asymmetry is near 1, Vzz's sign and axis say little."]}, "run_times": {"this_property": ["r²SCAN+rVV10 single point with electric field gradients (16 atoms, 120 k-points): 14 s on 16 vCPUs (Intel Xeon).", "r²SCAN+rVV10 single point (16 atoms, 120 k-points): 16 s on 16 vCPUs (Intel Xeon).", "Together these used 8.0 vCPU-minutes."]}}